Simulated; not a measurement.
{"formula": "Zn3GaAl3", "space_group": "P6_3/m", "property": "relaxed structure and formation energy", "method": {"name": "r²SCAN", "program": "dft", "known_error": "On alloys and other crystals with few anions or none in our tests, it missed measured formation enthalpies by 0.05 eV per atom and volumes by 1.5% on average. Its competing phases and elements may have used any of our builds. Put on one zero, their energies agreed within 0.13 meV per atom in nine of ten, but about one magnetic run in fifty ended in another state."}, "notes": ["A learned potential took the relaxation's first steps, and DFT finished it. No distortion of lower symmetry was looked for, except any that an order of spins or orbitals brings, so the crystal may be unstable against one.", "The hull is built from a list of measured and predicted phases of these elements, in the same method. Most of those were relaxed by a learned potential and then loosely by DFT, which in a few left the potential's cell as it was.", "The states at the Fermi level are averaged over about 0.1 eV.", "The formation energy is relative to hcp Zn, α-Ga and fcc Al.", "Our list of phases has no other structure of this formula, so none was compared."], "values": {"formation_energy_eV_per_atom": 0.1, "energy_above_hull_meV_per_atom": 100, "cohesive_energy_eV_per_atom": 2.48, "band_gap_eV": 0.0, "states_at_fermi_level_per_eV_per_atom": 0.33, "unenhanced_sommerfeld_coefficient_mJ_per_K2_per_mol_of_atoms": 0.77, "density_g_per_cm3": 5.26, "volume_Å3_per_atom": 15.64, "magnetic_order": "none", "dimensions_of_bonding": 3, "is_polar": false, "nearest_neighbours_Å": {"Zn–Al": 2.7, "Ga–Al": 2.77}, "neighbours": {"Zn": "5 Al at 2.70 to 2.84 Å, 6 Zn (2 at 2.73 and 4 at 2.83 Å) and 1 Ga at 2.82 Å [anticuboctahedron]", "Ga": "9 Al (3 at 2.77 and 6 at 2.85 Å) and 3 Zn at 2.82 Å [anticuboctahedron]", "Al": "5 Zn at 2.70 to 2.84 Å, 3 Ga (1 at 2.77 and 2 at 2.85 Å) and 4 Al (2 at 2.81 and 2 at 2.86 Å) [anticuboctahedron]"}, "lowest_mixture_of_other_formulas": [{"formula": "Al", "share_of_atoms": 0.429}, {"formula": "Zn", "share_of_atoms": 0.429}, {"formula": "Ga", "share_of_atoms": 0.143}], "energy_above_that_mixture_meV_per_atom": 100}, "structure": {"cell": {"a": 7.338, "c": 4.695}, "sites": [["Zn", "6h", 0.0405, 0.2318, 0.25], ["Ga", "2c", "1/3", "2/3", 0.25], ["Al", "6h", 0.4706, 0.3771, 0.25]], "relaxed_in": "r²SCAN", "before_relaxation": {"source": "a calculated one from the Alexandria database", "space_group": "P6_3/m", "cell": {"a": 7.364, "c": 4.927}, "sites": [["Zn", "6h", 0.0414, 0.2324, 0.25], ["Ga", "2c", "1/3", "2/3", 0.25], ["Al", "6h", 0.4732, 0.3788, 0.25]]}}, "notes_on_the_results": {"notes": ["No lower state came from starting with parallel spins."]}, "run_times": {"relaxation_and_ground_state": ["The learned potential PET-MAD, first guess at the structure, which DFT may not use (14 atoms): 18 s on 4 vCPUs (Intel Xeon).", "r²SCAN single point, 4 runs (14 atoms): from 7 s (200 k-points, light settings) to 11 s (200 k-points, spin-polarised, light settings) on 4 vCPUs (AMD EPYC), summing to 37 s.", "r²SCAN single point (14 atoms, 539 k-points): 6 s on 16 vCPUs (AMD EPYC).", "r²SCAN relaxation, 2 runs (14 atoms): 9 s (539 k-points, 6 steps) and 16 s (200 k-points, 8 steps) on 16 vCPUs.", "r²SCAN single point with band energies (14 atoms, 243 k-points, bands at 136 k-points): 10 s on 16 vCPUs (AMD EPYC).", "Together these used 15 vCPU-minutes."]}}